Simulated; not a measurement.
{"what": "Modifying a surface, as before an etch: added F, on bare Rh(100)", "coverage": "8 F atoms in the cell, which is 7.0 per nm², or 1/2 for each (1×1) cell of the unreconstructed face", "series": "The coverage changes, through 1, 4, 8, 12, 16, 24 and 32 in the cell.", "method": "Plane-wave PAW DFT in our DFT code, with a smooth cutoff centred on 570 eV, a Γ-centred 3×3 mesh, a dipole correction, and Gaussian smearing of 0.2 eV, extrapolated to zero. Slabs and gases were relaxed in r²SCAN+rVV10. RPBE and rev-vdW-DF2 are single points on the r²SCAN+rVV10 structures and lattice, and of those only rev-vdW-DF2 has dispersion. The cell keeps the untreated lattice, so a modified layer can be strained. Energies have no zero-point, thermal or spin–orbit terms, and none is a barrier. Each slab's energy had a search for lower electronic states, spin-polarised ones included. Each gas is the lowest of a few shapes, in each functional's own lowest spin, which needn't be the measured ground state.", "starting_surface": "Rh₈₀, over 114.8 Å². The slab was cut from the bulk crystal, with 5 atomic layers. The lowest 2 are held at the bulk's places.", "search": "Basin hopping with short anneals, on the learned potentials PET-MAD-XS and PET-MAD-S (1.6), which have no spin, tried 17,054 structures, with the added atoms on the surface, in its bonds and beneath it. The lowest structures with other added elements were also tried here, first on a learned potential. The surface's own atoms could move, but none was added or lost. A structure didn't count if a molecule had come off, if two like added atoms had bonded, if one lay among the held atoms, or if it stood over 6 Å above the starting top. DFT calculated 16 of them and relaxed 5, with PET-MAD-S choosing the optimiser's steps. DFT ranked them without spin, apart from the few that had a search for lower states. The lowest in this cell needn't be the real surface's form, nor one that it can reach.", "known_errors": "This kind's check against measurements passed for structures, and missed for energies and levels. In r²SCAN+rVV10, 25 bond lengths of adatoms on metals, Si and Ge were off by a mean 1.3% (0.03 Å), and the commonest site was right in all 30 layers, though for I on Ni(100) the lowest structure was a rebuilt one, and not the measured overlayer. It overbound H, O, Cl and I on metals by a mean 12% of the bond to the free atom (0.41 eV in 14 cases, against a mark of 8%), and by 28% in the four with a halogen. On those 14, rev-vdW-DF2 erred by 12% and RPBE by 5%. They take the lowest calculated coverage, which can be below the measured one. In r²SCAN+rVV10, eight changes of a work function, ionisation energy or electron affinity were off by a mean 38% (0.51 eV, against a mark of 25%), and 11 of 12 measured signs were right. The largest error was 87% (2.6 eV), for O on diamond, where the search found a rebuilt layer that the real surface needn't have. Against nine measured enthalpies of reactions among main-group gases, the bare electronic energies were off by a mean 2% (0.16 eV) in r²SCAN+rVV10, 8% in RPBE, 5% in rev-vdW-DF2 and 2% in HSE06. Against four of tungsten's fluorides, which also lack spin–orbit coupling, r²SCAN+rVV10 overbound by a mean 7% (0.9 eV). Removal energies haven't been checked against measurements, and aren't etch rates. They can jump by several eV between coverages, with how well the hole heals. Of about 1,600 whose remaining atoms another calculation also reached, a fifth were over 10% lower with the rest in its lowest known form. RPBE's removal energies can be far below the others'. In one test each on Si, TiN and HfO₂, relaxing the slabs in RPBE at its own volume raised them by 1, 5 and 19% (up to 0.65 eV), which closed under a fifth of that difference. A second search, twice as hard and from another seed, ended over 0.05 eV a cell above or below the first in 3 of 78 plain overlayers, and in 33 of 76 rebuilt layers. Those 33 differed by a median 3% of the mean reaction energy (0.04 eV), and four by over 10%. On the same structures and one k-point, VASP differed from our DFT code by a mean 0.7% in both 173 reaction energies (0.01 eV) and 100 removal energies (0.03 eV).", "doubts": ["Some of these results are doubtful; see the notes after them."], "lowest_structure_in_r²SCAN+rVV10": "The added atoms lie on the surface, and break none of its back bonds.", "reaction_energies_eV (negative is downhill)": [{"reaction": "1/2 F₂(g) → F(surface)", "mean_from_the_starting_surface": {"r²SCAN+rVV10": -3.11, "RPBE": -2.43, "rev-vdW-DF2": -2.8}, "methods_on_its_sign": "they agree", "mean_from_4_to_8_in_the_cell": {"r²SCAN+rVV10": -3.07, "RPBE": -2.39, "rev-vdW-DF2": -2.77}}, {"reaction": "F(g) → F(surface)", "mean_from_the_starting_surface": {"r²SCAN+rVV10": -3.97, "RPBE": -3.41, "rev-vdW-DF2": -3.98}, "methods_on_its_sign": "they agree"}, {"reaction": "HF(g) → F(surface) + 1/2 H₂(g)", "mean_from_the_starting_surface": {"r²SCAN+rVV10": -0.29, "RPBE": 0.27, "rev-vdW-DF2": -0.09}, "methods_on_its_sign": "they disagree, though the two with dispersion agree"}], "taking_off_an_atom": {"about": "The energy to take one atom of the surface into the gas, alone or with ligands from within 5 Å. PET-MAD-S ranked up to 12 unlike atoms that have enough within that reach, mostly with only their own and the nearest others, and DFT relaxed what the easiest of those left behind. That had no further search, so each value is an upper bound on its reaction's energy in this cell. A lone atom was taken from a modified site. Bonds and moves are net changes, since a like atom can drop into the hole. Only these products were tried.", "from_this_surface": [{"leaves_as": "Rh(g)", "its_unpaired_electrons_in_r²SCAN+rVV10": 3, "energy_eV": {"r²SCAN+rVV10": 6.55, "RPBE": 5.4, "rev-vdW-DF2": 6.79}, "methods_on_the_sign": "they agree", "bonds_cut": {"Rh–Rh": 8, "Rh–F": 1}, "atoms_tried": 1, "largest_move_of_the_rest_Å": 0.57}, {"leaves_as": "RhF₃(g)", "its_unpaired_electrons_in_r²SCAN+rVV10": 2, "energy_eV": {"r²SCAN+rVV10": 6.23, "RPBE": 3.84, "rev-vdW-DF2": 5.73}, "methods_on_the_sign": "they agree", "bonds_cut": {"Rh–Rh": 8, "Rh–F": 5}, "its_ligands": "It had 1 of its 3 ligands, and took 2 from other atoms.", "atoms_tried": 1, "largest_move_of_the_rest_Å": 0.11}], "from_the_starting_surface": [{"leaves_as": "Rh(g)", "its_unpaired_electrons_in_r²SCAN+rVV10": 3, "energy_eV": {"r²SCAN+rVV10": 6.48, "RPBE": 5.55, "rev-vdW-DF2": 6.83}, "methods_on_the_sign": "they agree", "bonds_cut": {"Rh–Rh": 8}, "atoms_tried": 1, "largest_move_of_the_rest_Å": 0.04, "doubts": ["Some of these results are doubtful; see the notes after them."], "notes_on_the_results": {"doubts": ["In r²SCAN+rVV10 the program warned of: unconfirmed nonmagnetic state."]}}]}, "the_modified_layer": {"about": "All in r²SCAN+rVV10, as means over each group. For the surface's own atoms, two numbers are the values before and after the modification. Bonds are judged by distance. A back bond joins two of the starting surface's atoms, other than H and terminal groups, and counts as broken once it's 25% longer or another atom has gone into it. ICOHP (more negative for a stronger covalent bond, and not a bond energy) and the bond order ICOBI come from our DFT code's own, still provisional projection, and compare only between bonds of the same elements. Bader's charges are left out where their basins are in doubt. Löwdin's depend on the projection, and show only trends.", "added_atoms": [{"atoms": "8 F, bonded to 2 Rh", "height_over_those_Å": 1.49, "Bader_charge_e": -0.58, "Löwdin_charge_e": -0.48, "F–Rh": {"length_Å": 2.047, "ICOHP_eV": -2.26, "ICOBI": 0.26}}], "lowest_and_highest_added_atom_over_the_starting_top_Å": [1.52, 1.52], "mean_distance_to_the_nearest_like_added_atom_Å": {"F": 2.68}, "the_surface's_atoms": [{"atoms": "16 Rh, bonded to 1 F of the added atoms", "rise_Å": 0.03, "Bader_charge_e": [-0.04, 0.26], "change_of_Löwdin_charge_e": 0.25, "back_bonds_an_atom": {"before": 8.0, "kept": 8.0}, "kept_back_bonds": {"to": "Rh", "length_Å": [2.65, 2.663], "ICOHP_eV": [-1.33, -1.23], "ICOBI": [0.267, 0.252]}}], "broken_back_bonds_in_the_cell": 0}, "levels_eV": {"work_function_before_and_after": {"r²SCAN+rVV10": [5.2, 6.56], "RPBE": [4.92, 6.16], "rev-vdW-DF2": [5.38, 6.58]}, "its_change": {"r²SCAN+rVV10": 1.35, "RPBE": 1.24, "rev-vdW-DF2": 1.2}}, "other_structures": {"others_that_r²SCAN+rVV10_relaxed_to_within_0.01_to_0.2_eV_a_cell": 3, "some_with_other_sites_or_bonds (which needn't be the next lowest)": [{"r²SCAN+rVV10_energy_above_this_one_eV_a_cell": 0.98, "added_atoms": "8 F bonded to 2 Rh. Broken bonds of the surface's own: 8. New ones: 8."}]}, "structure": {"about": "Relaxed in r²SCAN+rVV10, in Cartesian Å, and without its 32 deepest atoms.", "cell": [[10.714, 0.0, 0.0], [0.0, 10.714, 0.0], [0.0, 0.0, 27.0]], "added": ["F 2.68 1.34 11.03", "F 2.68 9.37 11.03", "F 8.04 6.70 11.03", "F 8.04 9.37 11.03", "F 8.04 4.02 11.03", "F 8.04 1.34 11.03", "F 2.68 4.01 11.03", "F 2.68 6.70 11.03"], "others": ["Rh 4.08 4.02 9.54", "Rh 6.64 1.34 9.54", "Rh 6.64 4.02 9.54", "Rh 9.43 9.38 9.54", "Rh 9.43 1.34 9.54", "Rh 9.44 4.02 9.54", "Rh 1.28 1.34 9.54", "Rh 4.08 6.70 9.54", "Rh 4.08 9.38 9.54", "Rh 4.08 1.34 9.54", "Rh 6.64 6.70 9.54", "Rh 6.64 9.38 9.54", "Rh 9.43 6.70 9.54", "Rh 1.28 6.70 9.54", "Rh 1.28 9.38 9.54", "Rh 1.28 4.02 9.54", "Rh 5.36 8.04 7.71", "Rh 5.36 2.68 7.71", "Rh 5.36 5.36 7.71", "Rh 5.36 0.00 7.71", "Rh 10.71 8.04 7.71", "Rh 10.71 0.00 7.71", "Rh 10.71 2.68 7.71", "Rh 10.71 5.36 7.71", "Rh 8.04 5.36 7.68", "Rh 8.04 2.68 7.68", "Rh 2.68 5.36 7.68", "Rh 8.04 8.04 7.68", "Rh 8.04 0.00 7.68", "Rh 2.68 8.04 7.68", "Rh 2.68 0.00 7.68", "Rh 2.68 2.68 7.68", "Rh 6.70 6.70 5.78", "Rh 1.35 4.02 5.78", "Rh 4.01 4.02 5.78", "Rh 4.01 6.70 5.78", "Rh 4.01 9.38 5.78", "Rh 4.01 1.34 5.78", "Rh 6.70 4.02 5.78", "Rh 6.70 9.38 5.78", "Rh 6.70 1.34 5.78", "Rh 9.37 4.02 5.78", "Rh 9.37 6.70 5.78", "Rh 9.37 9.38 5.78", "Rh 9.37 1.34 5.78", "Rh 1.35 6.70 5.78", "Rh 1.35 9.38 5.78", "Rh 1.35 1.34 5.78"]}, "notes_on_the_results": {"doubts": ["Of the starting surface: In r²SCAN+rVV10 the program warned of: unconfirmed nonmagnetic state."]}, "run_times": ["r²SCAN+rVV10 relaxation of the starting surface in our DFT code, with other functionals' single points (80 atoms): 3,024 s on 16 vCPUs (AMD EPYC).", "r²SCAN+rVV10 relaxations of a gas in our DFT code, with other functionals' single points, 6 runs (1 to 4 atoms): 29 to 2,382 s each on 8 vCPUs (AMD EPYC).", "relaxations with the treatment undone, on the learned potential PET-MAD-S (1.6): 33 s on 32 vCPUs (AMD EPYC 9755).", "r²SCAN+rVV10 relaxations of the surfaces that products leave behind, in our DFT code, with other functionals' single points, 2 runs (79 to 84 atoms): 1,570 to 6,732 s each on 32 vCPUs (AMD EPYC, Intel Xeon).", "basin hopping on the learned potentials PET-MAD-XS and PET-MAD-S (1.6), 2 runs (88 atoms): 1,108 to 1,312 s each on 16 vCPUs (AMD EPYC, Intel Xeon).", "r²SCAN+rVV10 relaxations of a coverage's candidates in our DFT code, with other functionals' single points (88 atoms): 6,973 s on 32 vCPUs (Intel Xeon).", "relaxations with a learned potential, and not DFT (88 atoms): 2 s on one shared H100."]}